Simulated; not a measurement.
{"formula": "MoPd2Au", "space_group": "R-3m", "property": "Bader charges", "method": {"name": "r²SCAN, with Bader's analysis of the density", "program": "our DFT code", "known_error": "In our tests on over 100 crystals, our DFT code's and VASP's mean charges of an element differed by 0.01 e in the median, and by about 0.3 e at most, in perchlorates, where our DFT code's match a calculation with all the electrons."}, "notes": ["A Bader charge is not an oxidation state: in a salt it's usually smaller, and in an alloy it also counts how the atoms share the space.", "Our own script averages the atoms' charges, and gives any maximum of the density on a bond between two like atoms of a non-metal or metalloid to those atoms.", "Electrons between the atoms, as in an electride, count as an atom's unless the density has a maximum there.", "The values leave out spin–orbit coupling."], "values": {"mean_charges_e": {"Mo": 0.58, "Pd": -0.23, "Au": -0.11}, "mean_basin_volumes_Å3": {"Mo": 14.2, "Pd": 15.5, "Au": 17.3}}, "structure": {"cell": {"a": 2.797, "c": 27.738}, "sites": [["Mo", "3a", 0, 0, 0], ["Pd", "6c", 0, 0, 0.2539], ["Au", "3b", 0, 0, 0.5]], "relaxed_in": "r²SCAN", "starting_structure": "a calculated one from the Alexandria database"}, "ground_state": {"method": "r²SCAN", "program": "our DFT code", "energy_above_hull_meV_per_atom": 58, "magnetic_order": "none"}, "run_times": {"this_property": ["Our DFT code, r²SCAN single point with Bader charges (4 atoms, 3,456 k-points): 15 s on 4 vCPUs (Intel Xeon)."]}}